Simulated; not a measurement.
{"formula": "C6H14Ge3N2O6", "space_group": "P2_12_12", "property": "one free layer's structure and bands, and the energy to peel it off the crystal", "method": {"name": "r²SCAN+rVV10, with HSE06 for the gap that is marked so", "program": "dft", "known_error": "In our tests its exfoliation energies lay within the wide scatter of measurements for three crystals and 35% under the one measurement for a fourth, the gaps of 11 monolayers were on average a fifth narrower than tunnelling spectra give on a substrate (which itself narrows them), and the ionisation energies of three dichalcogenides were within 0.15 eV of the usual values on a substrate, so that with the narrow gaps their affinities came out 0.4 to 0.6 eV too large, while wide-gap BN's ionisation energy was 1.5 eV too small. Those tests were all without HSE06."}, "notes": ["The layers touch through hydrogen atoms and may be held by hydrogen bonds, which hold none of the crystals in our tests.", "X lies along the layer's a, and Y along its b.", "The layer's values leave out spin–orbit coupling.", "The shortest contact between the crystal's layers is H–H.", "The layer was relaxed with about 14 Å of vacuum between its images, keeping its symmetry, and wasn't tested for distortions or unstable vibrations. Its cell is converged to about 0.3% by its stress, with any steps made between relaxations in fixed cells.", "The space group and the ground state are the bulk crystal's, as are the sizes of the errors in the later notes, though their warnings about the method hold for the layer too.", "The remaining notes are on the crystal's structure and ground state.", "The gap in r²SCAN+rVV10 is typically 20 to 30% too narrow, by our tests."], "caution": "Some of these results are doubtful; see the notes after them.", "values": {"exfoliation_energy_meV_per_Å2": 12.0, "exfoliation_energy_meV_per_atom": 8, "layer_band_gap_eV": 4.34, "layer_gap_is_direct": null, "layer_least_direct_gap_eV": 4.34, "layer_least_direct_gap_at": "Γ", "layer_band_gap_hse06_eV": 4.93, "layer_ionisation_energy_eV": 4.76, "layer_electron_affinity_eV": 0.43, "layer_magnetic_order": "none", "layer_thickness_between_outermost_nuclei_Å": 15.66, "layer_strain_when_freed_percent": {"least": -0.2, "greatest": 0.1}, "layer_spacing_in_the_crystal_Å": 14.63, "shortest_contact_between_layers_Å": 2.28}, "structure": {"free_layer": {"layer_group_in_its_standard_setting": "p2_12_12", "cell": {"a": 5.309, "b": 7.343, "gamma": 90.0}, "columns": ["element", "x", "y", "height_Å"], "atoms": [["N", 0.1867, 0.8654, -3.177], ["N", 0.8133, 0.1346, -3.177], ["N", 0.3133, 0.3654, 3.177], ["N", 0.6867, 0.6346, 3.177], ["H", 0.1644, 0.8772, -7.831], ["H", 0.8356, 0.1228, -7.831], ["H", 0.269, 0.0737, -6.998], ["H", 0.731, 0.9263, -6.998], ["H", 0.3772, 0.799, -5.664], ["H", 0.6228, 0.201, -5.664], ["H", 0.0597, 0.7311, -5.652], ["H", 0.9403, 0.2689, -5.652], ["H", 0.2614, 0.0828, -4.418], ["H", 0.7386, 0.9172, -4.418], ["H", 0.1252, 0.7337, -3.179], ["H", 0.8748, 0.2663, -3.179], ["H", 0.3728, 0.8639, -2.903], ["H", 0.6272, 0.1361, -2.903], ["H", 0.1272, 0.3639, 2.903], ["H", 0.8728, 0.6361, 2.903], ["H", 0.3748, 0.2337, 3.179], ["H", 0.6252, 0.7663, 3.179], ["H", 0.2386, 0.5828, 4.418], ["H", 0.7614, 0.4172, 4.418], ["H", 0.4403, 0.2311, 5.652], ["H", 0.5597, 0.7689, 5.652], ["H", 0.1228, 0.299, 5.664], ["H", 0.8772, 0.701, 5.664], ["H", 0.231, 0.5737, 6.998], ["H", 0.769, 0.4263, 6.998], ["H", 0.3356, 0.3772, 7.831], ["H", 0.6644, 0.6228, 7.831], ["Ge", 0.0, 0.0, -1.63], ["Ge", 0.2642, 0.3792, -1.213], ["Ge", 0.7358, 0.6208, -1.213], ["Ge", 0.2358, 0.8792, 1.213], ["Ge", 0.7642, 0.1208, 1.213], ["Ge", 0.5, 0.5, 1.63], ["C", 0.1335, 0.9612, -6.943], ["C", 0.8665, 0.0388, -6.943], ["C", 0.1839, 0.8506, -5.678], ["C", 0.8161, 0.1494, -5.678], ["C", 0.1366, 0.9639, -4.426], ["C", 0.8634, 0.0361, -4.426], ["C", 0.3634, 0.4639, 4.426], ["C", 0.6366, 0.5361, 4.426], ["C", 0.3161, 0.3506, 5.678], ["C", 0.6839, 0.6494, 5.678], ["C", 0.3665, 0.4612, 6.943], ["C", 0.6335, 0.5388, 6.943], ["O", 0.5, 0.5, -2.074], ["O", 0.2583, 0.166, -1.962], ["O", 0.7417, 0.834, -1.962], ["O", 0.0, 0.5, -1.792], ["O", 0.176, 0.8553, -0.481], ["O", 0.824, 0.1447, -0.481], ["O", 0.324, 0.3553, 0.481], ["O", 0.676, 0.6447, 0.481], ["O", 0.5, 0.0, 1.792], ["O", 0.2417, 0.666, 1.962], ["O", 0.7583, 0.334, 1.962], ["O", 0.0, 0.0, 2.074]], "relaxed_in": "r²SCAN+rVV10"}, "bulk_crystal": {"cell": {"a": 5.304, "b": 7.359, "c": 14.632}, "sites": [["N", "4c", 0.1872, 0.1342, 0.2166], ["H", "4c", 0.0592, 0.2689, 0.3855], ["H", "4c", 0.126, 0.2657, 0.2167], ["H", "4c", 0.1231, 0.7012, 0.6136], ["H", "4c", 0.1265, 0.6354, 0.8021], ["H", "4c", 0.165, 0.121, 0.5349], ["H", "4c", 0.2305, 0.4268, 0.5229], ["H", "4c", 0.2618, 0.9175, 0.3017], ["Ge", "2a", 0, 0, 0.1112], ["Ge", "4c", 0.2358, 0.1208, 0.9168], ["C", "4c", 0.1335, 0.0387, 0.4737], ["C", "4c", 0.1366, 0.0361, 0.3019], ["C", "4c", 0.1835, 0.1495, 0.3874], ["O", "2a", 0, 0, 0.8579], ["O", "2b", 0, 0.5, 0.1227], ["O", "4c", 0.1764, 0.1442, 0.0326], ["O", "4c", 0.2417, 0.3339, 0.866]], "relaxed_in": "r²SCAN+rVV10", "starting_structure": "a measured one from the Crystallography Open Database"}}, "ground_state": {"method": "r²SCAN+rVV10", "program": "dft", "energy_above_hull_meV_per_atom": 62, "magnetic_order": "none"}, "notes_on_the_results": {"notes": ["The layer's gap comes out indirect, with its valence top at a point 0.2 of the way from Γ to Y and its conduction bottom at Γ, but by under 0.1 eV, too little for the method to settle.", "In HSE06, by the DFT code, at the same positions and without spin–orbit coupling, the layer's gap is 4.93 eV, direct or nearly so. The crystal's gap in HSE06 is 5.53 eV.", "The lowest empty level lies so near the vacuum's that it may be a diffuse state, which spreads out from the layer's faces. Its depth, and so the gap and the affinity, can depend much on the functional."]}, "run_times": {"this_property": ["r²SCAN+rVV10 single point, 4 runs (62 atoms): from 29 s (30 k-points) to 2.0 min (15 k-points, cell with vacuum) on 4 vCPUs, summing to 4.1 min.", "r²SCAN+rVV10 single point (62 atoms, 15 k-points, cell with vacuum): 17 s on 16 vCPUs (AMD EPYC).", "r²SCAN+rVV10 relaxation in a fixed cell (62 atoms, 15 k-points, cell with vacuum, 5 steps): 43 s on 4 vCPUs (AMD EPYC 9R45).", "r²SCAN+rVV10 relaxation in a fixed cell, 2 runs (62 atoms, 15 k-points, cell with vacuum, 6 steps): 4 s each on one H100 GPU.", "r²SCAN+rVV10 relaxation in a fixed cell (62 atoms, 15 k-points, cell with vacuum, 5 steps): 27 s on 16 vCPUs (AMD EPYC).", "r²SCAN+rVV10 single point with band energies, 2 runs (62 atoms, 15 k-points, cell with vacuum): 21 s (bands at 8 k-points) and 47 s (bands at 32 k-points) on 16 vCPUs (AMD EPYC).", "HSE06 single point with band energies (62 atoms, 8 k-points, bands at 1 k-point, cell with vacuum): 49 s on 32 vCPUs (AMD EPYC).", "HSE06 single point with band energies (62 atoms, 8 k-points, bands at 1 k-point): 32 s on 16 vCPUs (AMD EPYC).", "Together these used 84 vCPU-minutes and 9 s of an H100."]}}